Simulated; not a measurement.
{"material": "amorphous Al₀.₉Mg₀.₁O₁.₄₅ on 4H-SiC", "family": "amorphous insulators on GaN and silicon carbide", "design": {"channel": "4H-SiC", "host": "Al", "guest": "Mg", "share": 0.1, "nitrogen": 0}, "what": "one cell of amorphous Al₀.₉Mg₀.₁O₁.₄₅", "formula": "Al46Mg5O74", "method": "Quenched from the melt with the learned potential PET-MAD, which also gave the vibrations, and relaxed with its cell in r²SCAN (our DFT code). The gap with vibrations is from one snapshot, so its difference from the gap at rest is noisy. A gap is at Γ. It passes over one filled level for every 20 anions, and up to as many empty ones that are spread over fewer than ten atoms. Our DFT code is version 0.2.0, and VASP is version 6.6.1, in our patched build r10. PET-MAD gives forces in two ways, as the gradient of its energy and by a quicker direct prediction, which needn't agree with it. This cell was quenched with the gradient, and the glasses in the method's own check against measurements with the direct forces. The optical permittivity is from r²SCAN in VASP.", "check_against_measurements": {"summary": "Barriers for holes were compared with 18 photoemission values from three groups, mostly of simple oxides on GaN. A change of insulator within one group's values was 0.63 eV off, against 1.03 eV for predicting no change, but among the metal oxides alone it was hardly better than predicting no change. Barriers for electrons failed the same check (1.6 eV off, no better than no change), and oxynitrides, the interface's own dipole and the other properties are unchecked.", "properties": {"barrier for holes": {"bar": "missed, with an error in a change of 0.63 eV, where 0.5 was allowed and predicting no change gives 1.03", "least_change_taken_as_resolved": "0.65 eV"}}, "failed": {"barrier for electrons": "an error in a change of 1.63 eV, against a bar of 0.50 and 1.60 for predicting no change"}}, "known_limit": "Against 12 measured cases on GaN and SiC, ten of this method's conduction edges were within about 0.8 eV, as often high as low. MgO's was about 3 eV too low, and that of an oxide of Al and Ti 1.5 eV too high. So a change in the barrier for electrons between insulators was no better than predicting none.", "caveats": ["By our own rule, a cell is partly crystallised if its cations' strongest Bragg peak is over half a perfect crystal's. Glassy ones have 0.15 to 0.4 of it, and some lie between.", "The hybrid's gaps of these glasses can miss those of real films by about 2 eV either way. Silica's is 9.9 eV against a measured 8.9 (Afanas'ev and Stesmans, 2000), and MgO's barriers on GaN are 2.3 eV for holes and 0.1 for electrons, against a measured 1.2 and 2.8 (Supardan and colleagues, 2019)."], "quench_ps": 13.8, "partly_crystallised": false, "density_g_cm3": 2.797, "optical_permittivity_zz": 2.612, "gap_ev": {"r2scan": 4.044, "hse06": 5.125, "dielectric_dependent_pbe0": 7.181, "dielectric_dependent_pbe0_with_vibrations": 7.143}, "cations": {"Al": {"anions_around": 4.391, "median_bond_angstrom": 1.8}, "Mg": {"anions_around": 4.6, "median_bond_angstrom": 2.072}}, "largest_force_left_ev_angstrom": 0.012, "structure_from_learned_potential": {"lattice_angstrom": [[11.518, 0.0, 0.0], [0.0, 11.518, 0.0], [0.0, 0.0, 11.518]], "sites_fractional": [["Al", 0.4671, 0.5394, 0.454], ["O", 0.2547, 0.2907, 0.9413], ["O", 0.7128, 0.9116, 0.5506], ["O", 0.3321, 0.4932, 0.5175], ["Al", 0.1885, 0.2281, 0.639], ["Al", 0.6359, 0.6089, 0.9792], ["O", 0.9695, 0.7502, 0.7285], ["Al", 0.3264, 0.3479, 0.4518], ["Al", 0.7266, 0.5068, 0.5135], ["Al", 0.9034, 0.873, 0.7945], ["Al", 0.6432, 0.0207, 0.0347], ["O", 0.9356, 0.0393, 0.4723], ["O", 0.518, 0.724, 0.9297], ["O", 0.5442, 0.0505, 0.1425], ["O", 0.2686, 0.3528, 0.7129], ["Al", 0.0413, 0.5987, 0.1933], ["Al", 0.32, 0.2483, 0.8155], ["O", 0.3936, 0.5743, 0.738], ["Al", 0.8377, 0.922, 0.4675], ["Al", 0.2837, 0.4928, 0.6619], ["O", 0.6721, 0.176, 0.013], ["Al", 0.0294, 0.6022, 0.7545], ["O", 0.1701, 0.5385, 0.1127], ["O", 0.9657, 0.469, 0.1318], ["O", 0.7416, 0.7219, 0.935], ["O", 0.3638, 0.4774, 0.1923], ["O", 0.8794, 0.443, 0.4688], ["Mg", 0.2389, 0.9704, 0.4126], ["O", 0.5092, 0.7994, 0.513], ["O", 0.717, 0.3935, 0.6303], ["Mg", 0.7188, 0.6122, 0.2156], ["O", 0.1445, 0.6878, 0.2854], ["O", 0.182, 0.319, 0.5077], ["Al", 0.8684, 0.7398, 0.0271], ["O", 0.1775, 0.5965, 0.7028], ["O", 0.0919, 0.8863, 0.3639], ["O", 0.3514, 0.912, 0.9431], ["O", 0.1818, 0.8666, 0.1144], ["O", 0.2544, 0.0927, 0.0958], ["Al", 0.9955, 0.9986, 0.3228], ["Al", 0.4386, 0.608, 0.1921], ["O", 0.0389, 0.6294, 0.5106], ["O", 0.4756, 0.3987, 0.3905], ["Al", 0.6516, 0.7713, 0.5735], ["Al", 0.644, 0.8087, 0.8524], ["Al", 0.7411, 0.8768, 0.2221], ["Mg", 0.5622, 0.2488, 0.4447], ["Al", 0.4492, 0.9992, 0.8605], ["Al", 0.2855, 0.6854, 0.7689], ["Al", 0.3803, 0.7626, 0.9876], ["O", 0.1089, 0.2853, 0.163], ["O", 0.0454, 0.5498, 0.8889], ["O", 0.9803, 0.2579, 0.365], ["O", 0.9233, 0.8023, 0.4947], ["O", 0.4011, 0.2222, 0.4964], ["O", 0.5949, 0.1582, 0.5906], ["Al", 0.4178, 0.8788, 0.6122], ["O", 0.9611, 0.0032, 0.7295], ["O", 0.4336, 0.2686, 0.1102], ["Al", 0.8705, 0.29, 0.4676], ["Al", 0.3347, 0.1982, 0.0245], ["O", 0.694, 0.5007, 0.352], ["O", 0.4159, 0.1438, 0.9004], ["O", 0.757, 0.5401, 0.0556], ["O", 0.7716, 0.9719, 0.0969], ["Al", 0.9843, 0.1006, 0.609], ["Al", 0.1289, 0.6171, 0.9898], ["O", 0.631, 0.5332, 0.8361], ["Al", 0.9836, 0.3497, 0.2293], ["Al", 0.2091, 0.4214, 0.2056], ["O", 0.367, 0.9913, 0.5237], ["O", 0.3609, 0.725, 0.1352], ["O", 0.4634, 0.6453, 0.3424], ["O", 0.1449, 0.0972, 0.3197], ["Al", 0.9937, 0.5253, 0.4121], ["O", 0.0089, 0.6877, 0.0667], ["Al", 0.129, 0.1346, 0.1709], ["O", 0.5683, 0.5527, 0.5677], ["Al", 0.5671, 0.1969, 0.1256], ["Al", 0.7186, 0.2418, 0.644], ["O", 0.5868, 0.2901, 0.245], ["Al", 0.434, 0.3523, 0.243], ["Mg", 0.7848, 0.4665, 0.7811], ["O", 0.3393, 0.8553, 0.3287], ["O", 0.9984, 0.0475, 0.1651], ["Al", 0.9096, 0.6825, 0.5928], ["O", 0.1252, 0.1189, 0.541], ["Al", 0.2429, 0.7897, 0.2262], ["Al", 0.1202, 0.2127, 0.4161], ["O", 0.256, 0.6901, 0.9202], ["Al", 0.5459, 0.592, 0.7229], ["O", 0.5685, 0.5974, 0.1219], ["Al", 0.7151, 0.3599, 0.2927], ["O", 0.6133, 0.8376, 0.2919], ["O", 0.0853, 0.4529, 0.3109], ["O", 0.9041, 0.1201, 0.9396], ["O", 0.8245, 0.3288, 0.1896], ["Al", 0.0243, 0.0991, 0.8382], ["O", 0.7298, 0.2707, 0.4159], ["O", 0.904, 0.5493, 0.6872], ["Al", 0.4297, 0.1111, 0.5996], ["O", 0.1126, 0.0232, 0.9281], ["O", 0.7951, 0.752, 0.1599], ["O", 0.5864, 0.9497, 0.9135], ["O", 0.4888, 0.9877, 0.7089], ["Al", 0.9171, 0.0003, 0.0401], ["O", 0.3127, 0.1479, 0.6993], ["O", 0.595, 0.7411, 0.7153], ["O", 0.3234, 0.8082, 0.6997], ["Al", 0.4817, 0.804, 0.3581], ["O", 0.8234, 0.3552, 0.918], ["O", 0.2873, 0.3155, 0.3031], ["Al", 0.2201, 0.9637, 0.0121], ["O", 0.7582, 0.6591, 0.547], ["Mg", 0.6689, 0.0151, 0.6924], ["O", 0.754, 0.892, 0.7771], ["O", 0.922, 0.8719, 0.9517], ["Al", 0.0338, 0.7437, 0.3914], ["O", 0.9396, 0.6319, 0.3116], ["Al", 0.8458, 0.4233, 0.0545], ["Al", 0.7805, 0.2099, 0.9094], ["O", 0.8681, 0.2108, 0.5968], ["O", 0.0664, 0.1977, 0.7317], ["O", 0.8467, 0.9349, 0.3145], ["O", 0.7233, 0.1681, 0.7764]]}, "structure_after_r2scan": {"lattice_angstrom": [[11.149, 0.014, 0.273], [0.014, 11.723, 0.074], [0.273, 0.074, 11.576]], "sites_fractional": [["Al", 0.4677, 0.5402, 0.4536], ["O", 0.268, 0.303, 0.9369], ["O", 0.7113, 0.9106, 0.5487], ["O", 0.3268, 0.4981, 0.522], ["Al", 0.1939, 0.2263, 0.6327], ["Al", 0.6331, 0.6082, 0.9771], ["O", 0.9692, 0.7445, 0.73], ["Al", 0.321, 0.3554, 0.4621], ["Al", 0.7266, 0.5053, 0.5132], ["Al", 0.9073, 0.8707, 0.7897], ["Al", 0.6447, 0.0157, 0.0413], ["O", 0.942, 0.0362, 0.4662], ["O", 0.515, 0.7258, 0.9289], ["O", 0.5391, 0.046, 0.1507], ["O", 0.2781, 0.3493, 0.7061], ["Al", 0.0416, 0.6046, 0.1957], ["Al", 0.3259, 0.2489, 0.8106], ["O", 0.3914, 0.5759, 0.7395], ["Al", 0.844, 0.9192, 0.466], ["Al", 0.2826, 0.4928, 0.6688], ["O", 0.6699, 0.1707, 0.0184], ["Al", 0.0192, 0.5995, 0.7639], ["O", 0.1726, 0.5382, 0.1074], ["O", 0.9584, 0.4784, 0.1404], ["O", 0.744, 0.7194, 0.9315], ["O", 0.3611, 0.4739, 0.2025], ["O", 0.8803, 0.4435, 0.4701], ["Mg", 0.2427, 0.9794, 0.4172], ["O", 0.5064, 0.7936, 0.516], ["O", 0.7143, 0.3899, 0.6328], ["Mg", 0.7131, 0.6079, 0.2097], ["O", 0.1489, 0.6875, 0.2833], ["O", 0.1695, 0.3251, 0.514], ["Al", 0.8705, 0.7411, 0.0216], ["O", 0.1721, 0.5923, 0.7134], ["O", 0.103, 0.8846, 0.3553], ["O", 0.3469, 0.9127, 0.9398], ["O", 0.1783, 0.8799, 0.1212], ["O", 0.2516, 0.101, 0.0812], ["Al", 0.0049, 0.9987, 0.3149], ["Al", 0.4261, 0.6111, 0.1955], ["O", 0.0454, 0.6291, 0.5089], ["O", 0.4699, 0.3997, 0.3929], ["Al", 0.6533, 0.7702, 0.5712], ["Al", 0.6438, 0.8065, 0.8523], ["Al", 0.75, 0.871, 0.2225], ["Mg", 0.5597, 0.2498, 0.4485], ["Al", 0.4541, 0.0005, 0.8635], ["Al", 0.2812, 0.6861, 0.7688], ["Al", 0.3727, 0.7654, 0.989], ["O", 0.1134, 0.2937, 0.1585], ["O", 0.0257, 0.549, 0.9003], ["O", 0.9875, 0.2628, 0.3609], ["O", 0.9313, 0.804, 0.5023], ["O", 0.3922, 0.2259, 0.5063], ["O", 0.5924, 0.1583, 0.5929], ["Al", 0.4168, 0.8799, 0.615], ["O", 0.9701, 0.9979, 0.7204], ["O", 0.4311, 0.2662, 0.1186], ["Al", 0.875, 0.2928, 0.4674], ["Al", 0.3419, 0.207, 0.0189], ["O", 0.6921, 0.4968, 0.3499], ["O", 0.423, 0.1457, 0.8959], ["O", 0.7524, 0.5345, 0.0496], ["O", 0.7779, 0.9675, 0.0983], ["Al", 0.9913, 0.0983, 0.5984], ["Al", 0.1246, 0.6134, 0.9884], ["O", 0.6271, 0.5323, 0.8368], ["Al", 0.9812, 0.3554, 0.2297], ["Al", 0.207, 0.4238, 0.2013], ["O", 0.3744, 0.9933, 0.5256], ["O", 0.353, 0.7293, 0.137], ["O", 0.4582, 0.6454, 0.3433], ["O", 0.1471, 0.0998, 0.3105], ["Al", 0.9969, 0.5291, 0.4136], ["O", 0.0127, 0.6929, 0.0693], ["Al", 0.1268, 0.1436, 0.1658], ["O", 0.5676, 0.5488, 0.567], ["Al", 0.5654, 0.189, 0.1366], ["Al", 0.7164, 0.241, 0.6461], ["O", 0.5834, 0.2812, 0.2545], ["Al", 0.4297, 0.3479, 0.2504], ["Mg", 0.7814, 0.4586, 0.7824], ["O", 0.3414, 0.8598, 0.3318], ["O", 0.9979, 0.0545, 0.1602], ["Al", 0.913, 0.68, 0.595], ["O", 0.1404, 0.1201, 0.528], ["Al", 0.2365, 0.805, 0.2339], ["Al", 0.1386, 0.223, 0.4023], ["O", 0.2505, 0.6922, 0.9201], ["Al", 0.548, 0.592, 0.7225], ["O", 0.5604, 0.5995, 0.1202], ["Al", 0.7141, 0.3579, 0.2922], ["O", 0.6182, 0.8352, 0.2977], ["O", 0.0861, 0.4576, 0.3076], ["O", 0.8986, 0.1152, 0.9305], ["O", 0.8255, 0.3252, 0.1845], ["Al", 0.0227, 0.0935, 0.8284], ["O", 0.7316, 0.2746, 0.4172], ["O", 0.9007, 0.5477, 0.6892], ["Al", 0.4297, 0.1097, 0.6025], ["O", 0.0981, 0.0208, 0.9336], ["O", 0.7936, 0.7463, 0.1558], ["O", 0.589, 0.9477, 0.9204], ["O", 0.4901, 0.9822, 0.7119], ["Al", 0.931, 0.9995, 0.0306], ["O", 0.3094, 0.1433, 0.7058], ["O", 0.5978, 0.738, 0.7149], ["O", 0.3119, 0.8087, 0.6972], ["Al", 0.4812, 0.8009, 0.3625], ["O", 0.8256, 0.3512, 0.9183], ["O", 0.2763, 0.3085, 0.3167], ["Al", 0.2159, 0.9699, 0.0123], ["O", 0.7614, 0.6566, 0.5435], ["Mg", 0.6732, 0.0133, 0.6899], ["O", 0.7551, 0.8906, 0.7724], ["O", 0.9248, 0.8697, 0.9445], ["Al", 0.0378, 0.7444, 0.3923], ["O", 0.9386, 0.6365, 0.319], ["Al", 0.8509, 0.4253, 0.0493], ["Al", 0.7774, 0.2093, 0.909], ["O", 0.8694, 0.2063, 0.5914], ["O", 0.0652, 0.1936, 0.7236], ["O", 0.8582, 0.9238, 0.313], ["O", 0.7183, 0.1695, 0.7782]]}, "run_times": ["r²SCAN and HSE06 on the channel's crystal in our DFT code (8 atoms): 8 s on 16 vCPUs (Intel Xeon).", "melt and quench of the insulator on the channel with PET-MAD, 10 runs (300 atoms): 1,338 to 4,413 s each on 16 vCPUs (AMD EPYC).", "r²SCAN relaxation of the stack in our DFT code, 10 runs (396 atoms): 213 to 450 s each on 16 vCPUs (Intel Xeon).", "melt, quench and vibrations of the glass with PET-MAD, on its energy's gradient, 6 runs (125 atoms): 2,507 to 2,859 s each on 4 vCPUs (Intel Xeon).", "r²SCAN relaxation of the glass in our DFT code, 6 runs (125 atoms): 58 to 301 s each on 16 vCPUs (AMD EPYC, Intel Xeon).", "levels of the glass in our DFT code, once with HSE06 and twice with dielectric-dependent PBE0, 6 runs (125 atoms): 125 to 426 s each on 16 vCPUs (AMD EPYC, Intel Xeon)."]}